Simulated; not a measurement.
{"formula": "YBi(PO4)2", "space_group": "I-4m2", "property": "relaxed structure and formation energy", "method": {"name": "r²SCAN", "program": "dft", "known_error": "On oxides and halides in our tests, it missed measured formation enthalpies by 0.07 eV per atom and volumes by 1% on average. Its competing phases and elements may have used any of our builds. Put on one zero, their energies agreed within 0.13 meV per atom in nine of ten, but about one magnetic run in fifty ended in another state."}, "notes": ["A learned potential took the relaxation's first steps, and DFT finished it. No distortion of lower symmetry was looked for, except any that an order of spins or orbitals brings, so the crystal may be unstable against one.", "The values with spin–orbit coupling rest on a further run, with no atom moved. All the others leave it out. In our tests on four compounds of Pb, formation energies lay 0.12 eV per atom below measured enthalpies on average without the coupling, and 0.03 below with it.", "The hull is built from a list of measured and predicted phases of these elements, in the same method. Most of those were relaxed by a learned potential and then loosely by DFT, which in a few left the potential's cell as it was.", "In our tests the cohesive energies of 22 transition metals missed by 0.4 eV per atom on average, and a compound carries its elements' errors in proportion.", "Without spin–orbit coupling, which lowers free atoms of Tl, Pb, Bi and Po, the cohesive energy is too high.", "A label such as P1 counts that element's sites, in the structure's order.", "Our list of phases has no other structure of this formula, so none was compared.", "With spin–orbit coupling a gap in r²SCAN is usually too narrow, so it needn't be nearer the real one than the gap without."], "values": {"formation_energy_eV_per_atom": -2.673, "energy_above_hull_meV_per_atom": 22, "cohesive_energy_eV_per_atom": 5.66, "band_gap_eV": 5.44, "gap_is_direct": true, "least_direct_gap_eV": 5.44, "density_g_per_cm3": 5.39, "volume_Å3_per_atom": 12.53, "magnetic_order": "none", "formation_energy_with_spin_orbit_eV_per_atom": -2.623, "band_gap_with_spin_orbit_eV": 4.18, "least_direct_gap_with_spin_orbit_eV": 4.25, "dimensions_of_bonding": 3, "is_polar": false, "nearest_neighbours_Å": {"P–O": 1.54, "Y–O": 2.35, "Bi–O": 2.38}, "neighbours": {"Y": "8 O (4 at 2.35 and 4 at 2.39 Å) [distorted YO₈ triangular dodecahedron]", "Bi": "8 O (4 at 2.38 and 4 at 2.45 Å)", "P1": "4 O at 1.54 Å", "P2": "4 O at 1.55 Å", "O1": "1 P at 1.54 Å, 1 Bi at 2.38 Å and 1 Y at 2.39 Å", "O2": "1 P at 1.55 Å, 1 Y at 2.35 Å and 1 Bi at 2.45 Å"}, "shortest_distances_of_other_pairs_Å": {"Y–Bi": 3.83}, "lowest_mixture_of_other_formulas": [{"formula": "BiPO4", "space_group": "P2_1/c", "share_of_atoms": 0.5, "formation_energy_eV_per_atom": -2.089, "structure_is_from": "the Materials Project"}, {"formula": "YPO4", "space_group": "I4_1/amd", "share_of_atoms": 0.5, "formation_energy_eV_per_atom": -3.301, "structure_is_from": "the Materials Project"}], "energy_above_that_mixture_meV_per_atom": 22}, "structure": {"cell": {"a": 7.015, "c": 6.11}, "sites": [["Y", "2a", 0, 0, 0], ["Bi", "2c", 0, 0.5, 0.25], ["P", "2b", 0, 0, 0.5], ["P", "2d", 0, 0.5, 0.75], ["O", "8i", 0.1696, 0, 0.6606], ["O", "8i", 0.3247, 0, 0.0966]], "relaxed_in": "r²SCAN", "before_relaxation": {"source": "a calculated one, made by putting other elements into a structure from the Materials Project or the Crystallography Open Database and relaxing it with the learned potential PET-OMat", "space_group": "I-4m2", "cell": {"a": 7.09, "c": 6.14}, "sites": [["Y", "2a", 0, 0, 0], ["Bi", "2c", 0, 0.5, 0.25], ["P", "2b", 0, 0, 0.5], ["P", "2d", 0, 0.5, 0.75], ["O", "8i", 0.1688, 0, 0.662], ["O", "8i", 0.325, 0, 0.0957]]}}, "notes_on_the_results": {"notes": ["Through its 8 O, Y shares edges with 4 Bi and 2 P, and corners with 4 P. Through its 8 O, Bi shares edges with 4 Y and 2 P, and corners with 4 P. Through its 4 O, P1 shares edges with 2 Y, and corners with 4 Bi. Through its 4 O, P2 shares edges with 2 Bi, and corners with 4 Y.", "The formation energy is relative to hcp Y (ferromagnetic in r²SCAN, unlike the real metal; the moments lower that metal by about 40 meV per Y atom), rhombohedral Bi, black P (measured enthalpies usually start from red P or else from white P, which lies higher) and O₂ molecules.", "No moments survive from a start with parallel spins.", "The band gap is direct, at the zone-boundary point k = (0.5, 0.5, 0). Here k is in the reciprocal axes of the conventional cell.", "Without spin–orbit coupling, a wide gap in r²SCAN of an oxide of Bi is typically within about 10% of the measured edge of absorption."]}, "run_times": {"relaxation_and_ground_state": ["The learned potential PET-MAD, first guess at the structure, which DFT may not use (12 atoms): 14 s on 4 vCPUs (Intel Xeon).", "r²SCAN single point, 3 runs (12 atoms): from 5 s (45 k-points) to 12 s (256 k-points) on 4 vCPUs (AMD EPYC), summing to 29 s.", "r²SCAN relaxation (12 atoms, 4×4×4 k-mesh, 5 steps): 9 s on 4 vCPUs (AMD EPYC).", "r²SCAN single point with band energies, 2 runs (12 atoms, 4×4×4 k-mesh): 9 s (bands at 17 k-points) and 12 s (bands at 60 k-points) on 4 vCPUs (AMD EPYC).", "r²SCAN+SOC single point with band energies (12 atoms, 45 k-points, bands at 7 k-points): 15 s on 4 vCPUs (AMD EPYC).", "r²SCAN+SOC single point with band energies (12 atoms, 45 k-points, with a search for the band edges over many further k-points): 20 s on 16 vCPUs (AMD EPYC).", "Together these used 11 vCPU-minutes."]}}